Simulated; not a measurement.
{"material": "amorphous Al₀.₈Sc₀.₂O₁.₅ on GaN", "family": "amorphous insulators on GaN and silicon carbide", "design": {"channel": "GaN", "host": "Al", "guest": "Sc", "share": 0.2, "nitrogen": 0}, "what": "one cell of amorphous Al₀.₈Sc₀.₂O₁.₅", "formula": "Al40Sc10O75", "method": "Quenched from the melt with the learned potential PET-MAD, which also gave the vibrations, and relaxed with its cell in r²SCAN (our DFT code). The gap with vibrations is from one snapshot, so its difference from the gap at rest is noisy. A gap is at Γ. It passes over one filled level for every 20 anions, and up to as many empty ones that are spread over fewer than ten atoms. Our DFT code is version 0.2.0, and VASP is version 6.6.1, in our patched build r10. PET-MAD gives forces in two ways, as the gradient of its energy and by a quicker direct prediction, which needn't agree with it. This cell was quenched with the gradient, and the glasses in the method's own check against measurements with the direct forces. The optical permittivity is from r²SCAN in VASP.", "check_against_measurements": {"summary": "Barriers for holes were compared with 18 photoemission values from three groups, mostly of simple oxides on GaN. A change of insulator within one group's values was 0.63 eV off, against 1.03 eV for predicting no change, but among the metal oxides alone it was hardly better than predicting no change. Barriers for electrons failed the same check (1.6 eV off, no better than no change), and oxynitrides, the interface's own dipole and the other properties are unchecked.", "properties": {"barrier for holes": {"bar": "missed, with an error in a change of 0.63 eV, where 0.5 was allowed and predicting no change gives 1.03", "least_change_taken_as_resolved": "0.65 eV"}}, "failed": {"barrier for electrons": "an error in a change of 1.63 eV, against a bar of 0.50 and 1.60 for predicting no change"}}, "known_limit": "Against 12 measured cases on GaN and SiC, ten of this method's conduction edges were within about 0.8 eV, as often high as low. MgO's was about 3 eV too low, and that of an oxide of Al and Ti 1.5 eV too high. So a change in the barrier for electrons between insulators was no better than predicting none.", "caveats": ["By our own rule, a cell is partly crystallised if its cations' strongest Bragg peak is over half a perfect crystal's. Glassy ones have 0.15 to 0.4 of it, and some lie between.", "The hybrid's gaps of these glasses can miss those of real films by about 2 eV either way. Silica's is 9.9 eV against a measured 8.9 (Afanas'ev and Stesmans, 2000), and MgO's barriers on GaN are 2.3 eV for holes and 0.1 for electrons, against a measured 1.2 and 2.8 (Supardan and colleagues, 2019)."], "quench_ps": 14.1, "partly_crystallised": false, "density_g_cm3": 3.173, "optical_permittivity_zz": 2.999, "gap_ev": {"r2scan": 4.435, "hse06": 5.501, "dielectric_dependent_pbe0": 7.074, "dielectric_dependent_pbe0_with_vibrations": 6.792}, "cations": {"Al": {"anions_around": 4.525, "median_bond_angstrom": 1.809}, "Sc": {"anions_around": 6.2, "median_bond_angstrom": 2.125}}, "largest_force_left_ev_angstrom": 0.046, "structure_from_learned_potential": {"lattice_angstrom": [[11.27, 0.0, 0.0], [0.0, 11.27, 0.0], [0.0, 0.0, 11.27]], "sites_fractional": [["Al", 0.5808, 0.8924, 0.3083], ["O", 0.8472, 0.4315, 0.1194], ["O", 0.6766, 0.5868, 0.6376], ["O", 0.1316, 0.6919, 0.1255], ["Al", 0.5964, 0.523, 0.9509], ["O", 0.7076, 0.8105, 0.2897], ["O", 0.0845, 0.921, 0.7315], ["Al", 0.5552, 0.4891, 0.6076], ["O", 0.9384, 0.247, 0.5818], ["Sc", 0.8234, 0.1163, 0.5985], ["Al", 0.9807, 0.7531, 0.4979], ["O", 0.8536, 0.7449, 0.5964], ["O", 0.4376, 0.1904, 0.5578], ["Al", 0.5567, 0.3518, 0.3571], ["O", 0.2302, 0.2882, 0.372], ["Al", 0.63, 0.7226, 0.1675], ["O", 0.4721, 0.2065, 0.8293], ["O", 0.2873, 0.5383, 0.4319], ["O", 0.242, 0.5596, 0.9201], ["O", 0.7164, 0.8231, 0.0693], ["O", 0.9652, 0.4136, 0.8672], ["Al", 0.1527, 0.3392, 0.0388], ["O", 0.9444, 0.8383, 0.3738], ["Sc", 0.4454, 0.5963, 0.3401], ["O", 0.6009, 0.3582, 0.6865], ["Al", 0.103, 0.9822, 0.8939], ["O", 0.0343, 0.1288, 0.8476], ["O", 0.8645, 0.9806, 0.2222], ["Al", 0.5303, 0.2138, 0.6824], ["O", 0.8948, 0.6293, 0.9833], ["Al", 0.9824, 0.3793, 0.1906], ["Al", 0.5126, 0.0759, 0.9406], ["O", 0.6848, 0.385, 0.269], ["Al", 0.3967, 0.4544, 0.1261], ["Al", 0.8592, 0.8015, 0.2451], ["O", 0.5713, 0.8163, 0.6671], ["Al", 0.3799, 0.8564, 0.1084], ["Al", 0.3219, 0.6041, 0.5675], ["O", 0.912, 0.912, 0.9146], ["O", 0.4826, 0.9683, 0.8312], ["Al", 0.4612, 0.8491, 0.5589], ["Al", 0.9863, 0.1024, 0.1424], ["Al", 0.9889, 0.6263, 0.1179], ["O", 0.2464, 0.0552, 0.8394], ["O", 0.2415, 0.8915, 0.1891], ["Al", 0.108, 0.8509, 0.088], ["O", 0.1151, 0.8131, 0.5534], ["Al", 0.1683, 0.1959, 0.7886], ["O", 0.2431, 0.2828, 0.9163], ["Al", 0.781, 0.3405, 0.3843], ["O", 0.2138, 0.615, 0.6787], ["O", 0.4913, 0.801, 0.2132], ["O", 0.6012, 0.0325, 0.2379], ["O", 0.6321, 0.0989, 0.6426], ["Sc", 0.9112, 0.8312, 0.7472], ["O", 0.5244, 0.4682, 0.4601], ["Al", 0.4004, 0.2867, 0.9468], ["O", 0.4387, 0.4097, 0.2666], ["Al", 0.866, 0.475, 0.9678], ["O", 0.3031, 0.7986, 0.7548], ["O", 0.3682, 0.7455, 0.9993], ["O", 0.4869, 0.2083, 0.3141], ["Al", 0.9159, 0.9988, 0.373], ["O", 0.75, 0.7766, 0.8264], ["Al", 0.1842, 0.4353, 0.3918], ["O", 0.7744, 0.055, 0.4356], ["Al", 0.116, 0.9753, 0.5792], ["Al", 0.2049, 0.0198, 0.2799], ["O", 0.4083, 0.7175, 0.4948], ["O", 0.0823, 0.3914, 0.5001], ["O", 0.2253, 0.0235, 0.4393], ["O", 0.4263, 0.5468, 0.671], ["O", 0.6104, 0.6067, 0.2794], ["O", 0.0517, 0.0772, 0.2942], ["O", 0.9512, 0.798, 0.1138], ["O", 0.0638, 0.4705, 0.0724], ["O", 0.3642, 0.9627, 0.6198], ["O", 0.9827, 0.6012, 0.5017], ["O", 0.4536, 0.9862, 0.0653], ["O", 0.8607, 0.6327, 0.228], ["O", 0.4824, 0.1976, 0.0501], ["Sc", 0.733, 0.0066, 0.1065], ["Al", 0.338, 0.2685, 0.2663], ["O", 0.6713, 0.0494, 0.9275], ["Sc", 0.0726, 0.2132, 0.4699], ["Al", 0.9577, 0.3302, 0.7193], ["Al", 0.7362, 0.5225, 0.2058], ["O", 0.5497, 0.6294, 0.8494], ["O", 0.0805, 0.0099, 0.0617], ["O", 0.8239, 0.9936, 0.7225], ["Sc", 0.6507, 0.9535, 0.7637], ["Sc", 0.1041, 0.5222, 0.8026], ["O", 0.1825, 0.1316, 0.6245], ["O", 0.9859, 0.0346, 0.5148], ["O", 0.924, 0.3102, 0.3317], ["O", 0.5229, 0.9357, 0.4431], ["O", 0.666, 0.2699, 0.4581], ["O", 0.3485, 0.5909, 0.1683], ["O", 0.8578, 0.4558, 0.6782], ["O", 0.2875, 0.3427, 0.1256], ["O", 0.8538, 0.1306, 0.0568], ["Al", 0.3403, 0.9479, 0.7783], ["Al", 0.8321, 0.5799, 0.5788], ["O", 0.0265, 0.6888, 0.7738], ["O", 0.7216, 0.447, 0.8955], ["Sc", 0.5988, 0.1071, 0.4446], ["O", 0.8184, 0.2439, 0.7702], ["Al", 0.3177, 0.0946, 0.5472], ["O", 0.6561, 0.5887, 0.0757], ["Al", 0.2569, 0.6471, 0.0519], ["Al", 0.8413, 0.7825, 0.9798], ["Al", 0.9702, 0.469, 0.423], ["Al", 0.7414, 0.3803, 0.7553], ["O", 0.3142, 0.1165, 0.2218], ["O", 0.1569, 0.842, 0.9411], ["O", 0.0641, 0.481, 0.294], ["O", 0.1159, 0.3392, 0.7326], ["O", 0.4674, 0.4322, 0.9859], ["Al", 0.4681, 0.1031, 0.1782], ["O", 0.8139, 0.4778, 0.4502], ["Sc", 0.8616, 0.0973, 0.8823], ["O", 0.0523, 0.252, 0.1245], ["Al", 0.151, 0.7648, 0.7107], ["Al", 0.6425, 0.6986, 0.7427], ["Sc", 0.3676, 0.6493, 0.8241]]}, "structure_after_r2scan": {"lattice_angstrom": [[11.176, -0.072, 0.099], [-0.072, 11.281, 0.011], [0.099, 0.011, 11.329]], "sites_fractional": [["Al", 0.5787, 0.8903, 0.3102], ["O", 0.8481, 0.4338, 0.1193], ["O", 0.6788, 0.5852, 0.6402], ["O", 0.132, 0.6942, 0.122], ["Al", 0.5964, 0.5245, 0.9515], ["O", 0.7071, 0.8123, 0.2855], ["O", 0.0868, 0.9215, 0.7292], ["Al", 0.5554, 0.4888, 0.6081], ["O", 0.9387, 0.245, 0.586], ["Sc", 0.8216, 0.1148, 0.5977], ["Al", 0.9815, 0.7534, 0.4935], ["O", 0.8546, 0.7439, 0.5949], ["O", 0.4381, 0.1916, 0.5597], ["Al", 0.5531, 0.3518, 0.3606], ["O", 0.2292, 0.2866, 0.3732], ["Al", 0.6299, 0.7224, 0.1665], ["O", 0.474, 0.2057, 0.8315], ["O", 0.2881, 0.5369, 0.4339], ["O", 0.2424, 0.5611, 0.9179], ["O", 0.7173, 0.8216, 0.0661], ["O", 0.9655, 0.4122, 0.869], ["Al", 0.1543, 0.3381, 0.0393], ["O", 0.945, 0.839, 0.371], ["Sc", 0.444, 0.5976, 0.3414], ["O", 0.6011, 0.3587, 0.6865], ["Al", 0.0973, 0.9833, 0.8928], ["O", 0.0321, 0.1308, 0.8459], ["O", 0.8653, 0.9818, 0.2212], ["Al", 0.5305, 0.2135, 0.6833], ["O", 0.8965, 0.6289, 0.9823], ["Al", 0.9834, 0.3808, 0.1902], ["Al", 0.5112, 0.0756, 0.9418], ["O", 0.6824, 0.3866, 0.2706], ["Al", 0.3991, 0.4521, 0.1287], ["Al", 0.8608, 0.803, 0.243], ["O", 0.5703, 0.8148, 0.67], ["Al", 0.3799, 0.8548, 0.1096], ["Al", 0.3227, 0.6015, 0.5686], ["O", 0.9182, 0.9128, 0.9103], ["O", 0.4781, 0.9676, 0.8346], ["Al", 0.4597, 0.8483, 0.5633], ["Al", 0.9847, 0.1006, 0.1427], ["Al", 0.9886, 0.6277, 0.115], ["O", 0.2444, 0.0597, 0.8372], ["O", 0.2399, 0.8918, 0.1895], ["Al", 0.1107, 0.8536, 0.0846], ["O", 0.1145, 0.8135, 0.5515], ["Al", 0.1692, 0.1978, 0.7886], ["O", 0.2434, 0.284, 0.916], ["Al", 0.778, 0.3427, 0.3839], ["O", 0.21, 0.6136, 0.6758], ["O", 0.4892, 0.7996, 0.2149], ["O", 0.6, 0.0314, 0.2412], ["O", 0.6309, 0.0977, 0.6433], ["Sc", 0.9123, 0.8334, 0.7427], ["O", 0.523, 0.4687, 0.462], ["Al", 0.4009, 0.2856, 0.9491], ["O", 0.4362, 0.4088, 0.2696], ["Al", 0.8647, 0.4751, 0.9675], ["O", 0.3035, 0.7971, 0.7513], ["O", 0.3688, 0.7449, 0.0008], ["O", 0.4865, 0.2078, 0.3149], ["Al", 0.917, 0.9995, 0.372], ["O", 0.7527, 0.7762, 0.826], ["Al", 0.1853, 0.4342, 0.3912], ["O", 0.775, 0.057, 0.4338], ["Al", 0.1161, 0.9751, 0.5773], ["Al", 0.2042, 0.0186, 0.2819], ["O", 0.4085, 0.7174, 0.4961], ["O", 0.0803, 0.3926, 0.4998], ["O", 0.2274, 0.0218, 0.4399], ["O", 0.4266, 0.5484, 0.6723], ["O", 0.61, 0.608, 0.2797], ["O", 0.0523, 0.0762, 0.294], ["O", 0.9517, 0.8, 0.1102], ["O", 0.0686, 0.4706, 0.0721], ["O", 0.3637, 0.964, 0.6222], ["O", 0.9839, 0.6022, 0.496], ["O", 0.4569, 0.9846, 0.0683], ["O", 0.8611, 0.634, 0.227], ["O", 0.4829, 0.1967, 0.051], ["Sc", 0.731, 0.0034, 0.1059], ["Al", 0.3378, 0.2664, 0.2663], ["O", 0.6706, 0.0473, 0.928], ["Sc", 0.0753, 0.2145, 0.4759], ["Al", 0.9588, 0.329, 0.7219], ["Al", 0.735, 0.5232, 0.2061], ["O", 0.5512, 0.6304, 0.8511], ["O", 0.0799, 0.0112, 0.06], ["O", 0.8223, 0.9941, 0.7232], ["Sc", 0.6473, 0.9535, 0.7646], ["Sc", 0.1027, 0.524, 0.8028], ["O", 0.1812, 0.1329, 0.6225], ["O", 0.9853, 0.0324, 0.5142], ["O", 0.9217, 0.3142, 0.331], ["O", 0.5241, 0.9336, 0.4463], ["O", 0.6626, 0.2702, 0.4587], ["O", 0.3478, 0.5876, 0.1682], ["O", 0.8626, 0.4565, 0.6788], ["O", 0.2893, 0.3387, 0.1254], ["O", 0.8528, 0.1273, 0.056], ["Al", 0.335, 0.9476, 0.7811], ["Al", 0.835, 0.579, 0.5789], ["O", 0.025, 0.6899, 0.7738], ["O", 0.7215, 0.4492, 0.8949], ["Sc", 0.5985, 0.1063, 0.443], ["O", 0.8153, 0.2458, 0.7727], ["Al", 0.3185, 0.0939, 0.5482], ["O", 0.6544, 0.5876, 0.077], ["Al", 0.2579, 0.6424, 0.0526], ["Al", 0.8451, 0.7831, 0.9765], ["Al", 0.9701, 0.4682, 0.4209], ["Al", 0.7412, 0.3827, 0.7552], ["O", 0.3142, 0.1151, 0.2222], ["O", 0.1618, 0.8484, 0.9383], ["O", 0.0681, 0.4794, 0.293], ["O", 0.118, 0.3392, 0.7313], ["O", 0.4686, 0.4311, 0.9875], ["Al", 0.4693, 0.1022, 0.1792], ["O", 0.8127, 0.4772, 0.4526], ["Sc", 0.8584, 0.0998, 0.881], ["O", 0.0498, 0.2519, 0.1245], ["Al", 0.1509, 0.7639, 0.7064], ["Al", 0.6452, 0.6985, 0.7426], ["Sc", 0.3699, 0.6521, 0.8247]]}, "run_times": ["r²SCAN and HSE06 on the channel's crystal in our DFT code (4 atoms): 11 s on 16 vCPUs (Intel Xeon).", "melt and quench of the insulator on the channel with PET-MAD, 10 runs (302 atoms): 1,037 to 1,952 s each on 16 vCPUs (AMD EPYC, Intel Xeon).", "r²SCAN relaxation of the stack in our DFT code, 10 runs (392 atoms): 285 to 1,495 s each on 16 vCPUs (AMD EPYC, Intel Xeon).", "melt, quench and vibrations of the glass with PET-MAD, on its energy's gradient, 6 runs (125 atoms): 2,497 to 2,616 s each on 4 vCPUs (Intel Xeon).", "r²SCAN relaxation of the glass in our DFT code, 6 runs (125 atoms): 159 to 371 s each on 16 vCPUs (Intel Xeon).", "levels of the glass in our DFT code, once with HSE06 and twice with dielectric-dependent PBE0, 6 runs (125 atoms): 276 to 1,041 s each on 16 vCPUs (Intel Xeon)."]}